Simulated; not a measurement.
{"formula": "V5Mo3", "space_group": "Cmmm", "property": "plasma frequency and Fermi velocity", "method": {"name": "r²SCAN", "program": "Our DFT code and BoltzTraP2 26.3.1", "known_error": "In our tests on 28 metals, its plasma frequencies missed the measured ones by 13% in the median and were mostly too high, most of all in the magnets Fe and FeSn, at 1.7 and 2.6 times the measured."}, "notes": ["BoltzTraP2 interpolated the bands from 756 irreducible k-points. The sums over the Fermi surface are at 300 K, without spin–orbit coupling. The plasma frequency is Drude's, unscreened. All electrons are taken to have one mean free path λ, which isn't calculated. Correlations that make electrons heavier are left out."], "values": {"plasma_frequency_eV": 6.62, "rms_fermi_velocity_1e5_m_per_s": 4.74, "resistivity_times_mean_free_path_1e-16_ohm_m2": 5.8, "lowest_plasma_frequency_eV": 6.37, "highest_plasma_frequency_eV": 6.74, "resistivity_times_mean_free_path_along_best_axis_1e-16_ohm_m2": 5.38, "resistivity_times_mean_free_path_along_worst_axis_1e-16_ohm_m2": 6.32}, "structure": {"cell": {"a": 8.413, "b": 8.798, "c": 3.046}, "sites": [["V", "2a", 0, 0, 0], ["V", "4e", 0.25, 0.25, 0], ["V", "4h", 0.2523, 0, 0.5], ["Mo", "2b", 0.5, 0, 0], ["Mo", "4j", 0, 0.2444, 0.5]], "relaxed_in": "r²SCAN", "starting_structure": "a calculated one from the Alexandria database"}, "ground_state": {"method": "r²SCAN", "program": "our DFT code", "energy_above_hull_meV_per_atom": 24, "magnetic_order": "none"}, "repeats": [{"of": "a sum over the Fermi surface", "report": ["Fermi surface at 300 K, on the structure that our DFT code relaxed, by BoltzTraP2 on VASP's bands in r²SCAN without spin–orbit coupling.", "The plasma frequency is 6.68 eV along b, 6.65 along c and 6.28 along a, with a root mean square of 6.54. The root-mean-square velocity is 4.72 × 10⁵ m/s. On its own k-mesh and at 300 K, this sum has 1.03 states per eV and atom at the Fermi level.", "With one mean free path for all electrons, the resistivity times that path is 5.49 × 10⁻¹⁶ Ω m² along c, 5.77 along b and 6.40 along a, with a harmonic mean of 5.86.", "Each run chooses its own uniform k-mesh, which here has 1,782 points, so part of any difference from another run may be the mesh's."], "run_times": {"this_calculation": ["BoltzTraP2, band interpolation and Boltzmann transport, 2 runs (8 atoms, 10 bands): 9 s (118 irreducible k-points) and 9 s (300 irreducible k-points) on 4 vCPUs (AMD EPYC)."]}}], "notes_on_the_results": {"notes": ["The plasma frequency is 6.74 eV along c, 6.73 along b and 6.37 along a, with a root mean square of 6.62. On their own k-mesh, these sums have 1.05 states per eV and atom at the Fermi level.", "The resistivity times λ is 5.38 × 10⁻¹⁶ Ω m² along c, 5.78 along b and 6.32 along a, with a harmonic mean of 5.80.", "The remaining notes are on the crystal's structure and ground state.", "Another structure of this formula, one from OQMD in space group P4/mmm, lies 12 meV per atom below the crystal."]}, "run_times": {"this_property": ["Our DFT code, r²SCAN single point with band energies (8 atoms, 400 k-points, bands at 118 k-points): 16 s on 4 vCPUs (AMD EPYC).", "Our DFT code, r²SCAN single point with band energies, 4 runs (8 atoms, 400 k-points): from 10 s (bands at 300 k-points) to 13 s (bands at 756 k-points) on 16 vCPUs (AMD EPYC), summing to 46 s.", "BoltzTraP2, band interpolation and Boltzmann transport, 3 runs (8 atoms, 10 bands): from 8 s (300 irreducible k-points) to 9 s (756 irreducible k-points) on 4 vCPUs (AMD EPYC), summing to 26 s.", "Together these used 15 vCPU-minutes."]}}